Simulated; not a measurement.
{"formula": "Cs3Re4O4(PO4)3", "space_group": "P-43m", "property": "relaxed structure and formation energy", "method": {"name": "r²SCAN", "program": "our DFT code", "known_error": "On oxides and halides in our tests, it missed measured formation enthalpies by 0.07 eV per atom and volumes by 1% on average. Its competing phases and elements may have used any of our builds. Put on one zero, their energies agreed within 0.13 meV per atom in nine of ten, but about one magnetic run in fifty ended in another state."}, "notes": ["A learned potential took the relaxation's first steps, and DFT finished it. No distortion of lower symmetry was looked for, except any that an order of spins or orbitals brings, so the crystal may be unstable against one.", "The values with spin–orbit coupling rest on a further run, with no atom moved and the spins started along c. All the others leave it out. In our tests on six compounds, our DFT code and VASP differed by 0.01 eV per atom on average in the coupling's effect on the formation energy.", "The hull is built from a list of measured and predicted phases of these elements, in the same method. Most of those were relaxed by a learned potential and then loosely by DFT, which in a few left the potential's cell as it was.", "In our tests the cohesive energies of 22 transition metals missed by 0.4 eV per atom on average, and a compound carries its elements' errors in proportion.", "A label such as O1 counts that element's sites, in the structure's order.", "The formation energy is relative to bcc Cs, hcp Re, black P (measured enthalpies usually start from red P or else from white P, which lies higher) and O₂ molecules.", "Our list of phases has no other structure of this formula, so none was compared.", "r²SCAN can choose the wrong magnetic order, or give one to a crystal that really has none."], "caution": "Some of these results are doubtful; see the notes after them.", "values": {"formation_energy_eV_per_atom": -2.03, "energy_above_hull_meV_per_atom": 49, "cohesive_energy_eV_per_atom": 5.41, "band_gap_eV": 0.5, "gap_is_direct": false, "least_direct_gap_eV": 0.6, "density_g_per_cm3": 5.44, "volume_Å3_per_atom": 17.51, "magnetic_order": "ferromagnetic", "kind_of_order_is_decided_in_this_method": false, "net_moment_μB_per_formula_unit": 2.0, "formation_energy_with_spin_orbit_eV_per_atom": -2.019, "band_gap_with_spin_orbit_eV": 0.45, "dimensions_of_bonding": 3, "is_polar": false, "nearest_neighbours_Å": {"P–O": 1.55, "Re–O": 2.07, "Cs–O": 3.2}, "neighbours": {"Cs": "8 O at 3.20 Å [4 more O at 4.00 Å]", "Re": "6 O at 2.07 Å and 3 Re at 2.55 Å [ReO₆ octahedron, angles 83 to 102°]", "P": "4 O at 1.55 Å", "O1": "3 Re at 2.07 Å", "O2": "1 P at 1.55 Å, 1 Re at 2.07 Å (P–O–Re 124°) and 2 Cs at 3.20 Å"}, "lowest_mixture_of_other_formulas": [{"formula": "CsPO3", "space_group": "P2_1/c", "share_of_atoms": 0.577, "formation_energy_eV_per_atom": -2.452, "structure_is_from": "the Materials Project"}, {"formula": "ReO2", "space_group": "Pbcn", "share_of_atoms": 0.404, "formation_energy_eV_per_atom": -1.644, "structure_is_from": "the Materials Project"}, {"formula": "Re", "share_of_atoms": 0.019}], "energy_above_that_mixture_meV_per_atom": 49}, "structure": {"cell": {"a": 7.693}, "sites": [["Cs", "3c", 0, 0.5, 0.5], ["Re", "4e", 0.1172, 0.1172, 0.1172], ["P", "3d", 0.5, 0, 0], ["O", "4e", 0.8522, 0.8522, 0.8522], ["O", "12i", 0.1173, 0.1173, 0.3864]], "relaxed_in": "r²SCAN", "before_relaxation": {"source": "a guess, made by putting other elements into another crystal's structure, and relaxing or resizing it with learned potentials", "space_group": "P-43m", "cell": {"a": 7.657}, "sites": [["Cs", "3c", 0, 0.5, 0.5], ["Re", "4e", 0.1174, 0.1174, 0.1174], ["P", "3d", 0.5, 0, 0], ["O", "4e", 0.8519, 0.8519, 0.8519], ["O", "12i", 0.1188, 0.1188, 0.3866]]}}, "notes_on_the_results": {"notes": ["Through its 6 O, Re shares edges with 3 Re, and corners with 3 P. Through its 4 O, P shares corners with 4 Re. That count leaves out Cs.", "The relaxed crystal is itself among the listed phases, one built by analogy with a form of Cs₃Mo₄P₃O₁₆.", "The magnetic order is undecided, since the lowest states are too close to rank with confidence.", "A distortion to a lower symmetry strains the crystal by up to 1.0% and shifts atoms by up to 0.04 Å, which is averaged out in the structure that is given. Before that averaging, Re has 6 O at 2.03 to 2.09 Å.", "The band gap is indirect, from Γ to R. Both edges of the gap belong to the majority spin. The least direct gap within one spin lies at X.", "In r²SCAN, a gap as narrow as this crystal's is often half the real one, or less."]}, "run_times": {"relaxation_and_ground_state": ["The learned potential PET-MAD, first guess at the structure, which DFT may not use (26 atoms): 14 s on 4 vCPUs (AMD EPYC).", "Our DFT code, r²SCAN single point, 13 runs (26 atoms): from 10 s (32 k-points, spin-polarised, light settings) to 44 s (54 k-points, spin-polarised, light settings) on 4 vCPUs, summing to 5.5 min.", "Our DFT code, r²SCAN single point, 19 runs (spin-polarised): from 11 s (26 atoms, 36 k-points, light settings) to 53 s (52 atoms, 32 k-points, light settings) on 16 vCPUs, summing to 8.0 min.", "Our DFT code, r²SCAN relaxation, 6 runs (spin-polarised): from 28 s (26 atoms, 5×5×5 k-mesh, 5 steps) to 4.3 min (52 atoms, 75 k-points, 8 steps) on 16 vCPUs, summing to 8.9 min.", "Our DFT code, r²SCAN single point (26 atoms, 36 k-points, spin-polarised, light settings): 60 s on 16 vCPUs (Intel Xeon).", "Our DFT code, r²SCAN single point with band energies, 3 runs (26 atoms, spin-polarised): from 29 s (36 k-points, bands at 17 k-points) to 72 s (5×5×5 k-mesh, bands at 54 k-points) on 16 vCPUs (Intel Xeon), summing to 2.4 min.", "Our DFT code, r²SCAN+SOC single point with band energies (26 atoms, 36 k-points, bands at 17 k-points): 74 s on 16 vCPUs (Intel Xeon).", "Together these used 6.1 vCPU-hours."]}}